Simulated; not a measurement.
{"formula": "Sc7Mg5", "space_group": "Cm", "property": "relaxed structure and formation energy", "method": {"name": "r²SCAN", "program": "dft", "known_error": "On alloys and other crystals with few anions or none in our tests, it missed measured formation enthalpies by 0.05 eV per atom and volumes by 1.5% on average. Its competing phases and elements may have used any of our builds. Put on one zero, their energies agreed within 0.13 meV per atom in nine of ten, but about one magnetic run in fifty ended in another state."}, "notes": ["A learned potential took the relaxation's first steps, and DFT finished it. No distortion of lower symmetry was looked for, except any that an order of spins or orbitals brings, so the crystal may be unstable against one.", "The hull is built from a list of measured and predicted phases of these elements, in the same method. Most of those were relaxed by a learned potential and then loosely by DFT, which in a few left the potential's cell as it was.", "In our tests the cohesive energies of 22 transition metals missed by 0.4 eV per atom on average, and a compound carries its elements' errors in proportion.", "The states at the Fermi level are averaged over about 0.1 eV.", "A label such as Sc1 counts that element's sites, in the structure's order.", "The formation energy is relative to hcp Sc (ferromagnetic in r²SCAN, unlike the real metal; the moments lower that metal by about 40 meV per Sc atom) and hcp Mg.", "Our list of phases has no other structure of this formula, so none was compared.", "r²SCAN can give a metal moments that are too large, or that the real one lacks, and can choose the wrong order."], "structure": {"cell": {"a": 16.689, "b": 3.295, "c": 11.95, "beta": 118.47}, "sites": [["Sc", "2a", 0, 0, 0], ["Sc", "2a", 0.0317, 0, 0.7518], ["Sc", "2a", 0.1627, 0, 0.5019], ["Sc", "2a", 0.1981, 0, 0.2548], ["Sc", "2a", 0.3649, 0, 0.7508], ["Sc", "2a", 0.4977, 0, 0.5036], ["Sc", "2a", 0.833, 0, 0.5048], ["Mg", "2a", 0.3299, 0, 0.9979], ["Mg", "2a", 0.5277, 0, 0.2498], ["Mg", "2a", 0.6671, 0, 0.0039], ["Mg", "2a", 0.6963, 0, 0.7514], ["Mg", "2a", 0.8632, 0, 0.2496]], "relaxed_in": "r²SCAN", "before_relaxation": {"source": "a calculated one from the Alexandria database", "space_group": "Cm", "cell": {"a": 16.697, "b": 3.287, "c": 11.85, "beta": 118.14}, "sites": [["Sc", "2a", 0, 0, 0], ["Sc", "2a", 0.0291, 0, 0.7523], ["Sc", "2a", 0.1641, 0, 0.4982], ["Sc", "2a", 0.1992, 0, 0.2524], ["Sc", "2a", 0.363, 0, 0.7505], ["Sc", "2a", 0.4997, 0, 0.5056], ["Sc", "2a", 0.8347, 0, 0.5063], ["Mg", "2a", 0.3304, 0, 0.9979], ["Mg", "2a", 0.5291, 0, 0.2505], ["Mg", "2a", 0.6665, 0, 0.0019], ["Mg", "2a", 0.6936, 0, 0.7496], ["Mg", "2a", 0.8639, 0, 0.2499]]}}, "values": {"formation_energy_eV_per_atom": 0.002, "energy_above_hull_meV_per_atom": 37, "cohesive_energy_eV_per_atom": 3.06, "band_gap_eV": 0.0, "states_at_fermi_level_per_eV_per_atom": 0.75, "unenhanced_sommerfeld_coefficient_mJ_per_K2_per_mol_of_atoms": 1.77, "density_g_per_cm3": 2.51, "volume_Å3_per_atom": 24.07, "magnetic_order": "antiferromagnetic", "kind_of_order_is_decided_in_this_method": true, "net_moment_μB_per_formula_unit": 0.0, "dimensions_of_bonding": 3, "is_polar": true, "nearest_neighbours_Å": {"Mg–Mg": 3.18, "Sc–Sc": 3.19}, "neighbours": {"Sc1 and Sc4": "6 Sc at 3.20 to 3.29 Å and 6 Mg at 3.22 to 3.27 Å [anticuboctahedron]", "Sc2 and Sc3": "8 Sc at 3.20 to 3.29 Å and 4 Mg at 3.20 to 3.23 Å [anticuboctahedron]", "Sc5": "9 Sc at 3.19 to 3.29 Å and 3 Mg (2 at 3.26 and 1 at 3.27 Å) [anticuboctahedron]", "Sc6": "8 Sc at 3.20 to 3.29 Å and 4 Mg (1 at 3.22, 2 at 3.24 and 1 at 3.30 Å) [anticuboctahedron]", "Sc7": "11 Sc at 3.19 to 3.29 Å and 1 Mg at 3.32 Å [anticuboctahedron]", "Mg1": "9 Mg at 3.18 to 3.29 Å and 3 Sc at 3.27 Å [anticuboctahedron]", "Mg2 and Mg4": "5 Mg at 3.18 to 3.29 Å and 7 Sc at 3.20 to 3.30 Å [anticuboctahedron]", "Mg3": "6 Mg at 3.19 to 3.29 Å and 6 Sc (2 at 3.22, 2 at 3.23 and 2 at 3.24 Å) [anticuboctahedron]", "Mg5": "7 Mg at 3.19 to 3.29 Å and 5 Sc (4 at 3.24 and 1 at 3.32 Å) [anticuboctahedron]"}, "lowest_mixture_of_other_formulas": [{"formula": "Sc4Mg3", "space_group": "I4/mmm", "share_of_atoms": 0.972, "formation_energy_eV_per_atom": -0.036, "structure_is_from": "Alexandria"}, {"formula": "Sc", "share_of_atoms": 0.028}], "energy_above_that_mixture_meV_per_atom": 37}, "notes_on_the_results": {"notes": ["The relaxed crystal is itself among the listed phases, one from Alexandria."]}, "run_times": {"relaxation_and_ground_state": ["The learned potential PET-MAD, first guess at the structure, which DFT may not use (12 atoms): 11 s on 4 vCPUs (Intel Xeon).", "r²SCAN single point, 2 runs (12 atoms, spin-polarised): 2.8 min (40 k-points) and 2.9 min (300 k-points) on 4 vCPUs (AMD EPYC).", "r²SCAN relaxation (12 atoms, 144 k-points, spin-polarised, 5 steps): 6.1 min on 4 vCPUs (Intel Xeon Platinum 8375C).", "r²SCAN single point, 44 runs: from 11 s (12 atoms, 192 k-points, light settings) to 2.9 min (24 atoms, 192 k-points, spin-polarised) on 16 vCPUs (AMD EPYC), summing to 49 min.", "r²SCAN single point (24 atoms, 96 k-points, spin-polarised, light settings): 4.2 min on 16 vCPUs (AMD EPYC).", "r²SCAN relaxation (24 atoms, 72 k-points, spin-polarised, 5 steps): 77 s on 16 vCPUs (AMD EPYC).", "r²SCAN single point with band energies (24 atoms, 192 k-points, bands at 140 k-points, spin-polarised): 2.9 min on 16 vCPUs (AMD EPYC).", "Together these used 16 vCPU-hours."]}}